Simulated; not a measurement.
{"formula": "Cs2GaVF6", "space_group": "R-3m", "property": "refractive index and optical absorption", "method": {"name": "r²SCAN+U by independent particles, moved to HSE06's gap, without excitons, local fields, phonons or spin–orbit coupling", "program": "dft", "known_error": "We have no test on magnets, and in our tests on 54 other crystals with direct gaps over 1.2 eV, it missed the refractive index measured below the gap by 3% on average."}, "notes": ["In a magnet one shift for all transitions is crude, and those within an ion's own shell, which colour many such crystals, are missing.", "The onsets share the error of HSE06's gap. In our tests on 44 magnetic insulators of 3d metals, HSE06 missed the measured gap, mostly an edge of absorption, by 0.7 eV on average, and was usually too wide.", "Coordinates of k are in the reciprocal axes of the conventional cell.", "The remaining notes are on the crystal's structure and ground state.", "In our tests on five chlorides and bromides, the gap in r²SCAN with a U was up to 1.5 eV too narrow. We have tested no fluoride, whose gap may be several eV too narrow.", "r²SCAN+U can choose the wrong magnetic order, or give one to a crystal that really has none.", "With a U, an order of the d orbitals can distort a crystal far more than it really does."], "caution": "The crystal's structure or ground state is in some doubt; see the notes after the results.", "values": {"refractive_index_at_long_wavelengths": 1.62, "electronic_permittivity": 2.64, "refractive_index_at_589_nm": 1.64, "abbe_number": 45, "onset_of_direct_absorption_at_1_per_μm_eV": 5.35, "onset_above_band_gap_eV": 1.68, "onset_of_direct_absorption_at_10_per_μm_eV": 6.55, "direct_absorption_at_589_nm_per_μm": 0, "efficiency_of_an_ideal_solar_cell_0.5_μm_thick_by_direct_absorption_percent": 0.1}, "structure": {"cell": {"a": 6.357, "c": 15.644}, "sites": [["Cs", "6c", 0, 0, 0.2493], ["Ga", "3a", 0, 0, 0], ["V", "3b", 0, 0, 0.5], ["F", "18h", 0.1448, 0.8552, 0.5723]], "relaxed_in": "r²SCAN+U (U = 1 eV on V)", "starting_structure": "a calculated one from the Alexandria database"}, "ground_state": {"method": "r²SCAN+U", "program": "dft", "energy_above_hull_meV_per_atom": 103, "magnetic_order": "ferromagnetic", "kind_of_order_is_decided_in_this_method": false}, "notes_on_the_results": {"notes": ["Every transition is moved up by 1.81 eV, which makes the least direct gap 3.71 eV, as in HSE06. The band gap in HSE06 is 3.67 eV, and without phonons nothing is absorbed between the two.", "The transition across r²SCAN+U's least direct gap, at the zone-boundary point k = (0, 0.5, 1), is forbidden or nearly so: its Kane energy 2|p|²/m is under 0.01 eV. No transition at that point up to 3.0 eV higher has a mean Kane energy of 1 eV.", "Direct absorption that is under 1 per μm, but can still matter in a thick piece, begins at the least direct gap of 3.71 eV.", "The polarisations' onsets lie close together: their spread, from where one reaches 1 per μm to where all do, is 0.02 eV.", "Up to 11 eV, the mean ε₂, smoothed by 0.1 eV, has peaks of 3.8 at 7.2 eV, 0.86 at 8.9 eV and 2.6 at 10.2 eV.", "The remaining notes are on the crystal's structure and ground state.", "The crystal's structure is within 0.1 Å of space group Fm-3m.", "The crystal's relaxation began in space group Fm-3m with 10 atoms in the primitive cell, and didn't keep that symmetry.", "The magnetic order is undecided, since the lowest states are too close to rank with confidence."]}, "run_times": {"this_property": ["HSE06 single point with band energies (10 atoms, 50 k-points, bands at 2 k-points, spin-polarised): 24 s on 16 vCPUs (Intel Xeon).", "r²SCAN+U single point with independent-particle optics (10 atoms, 6×6×6 k-mesh, 86 bands, k·p interpolation between the k-points, spin-polarised): 73 s on 4 vCPUs (Intel Xeon).", "r²SCAN+U single point with independent-particle optics (10 atoms, 6×6×6 k-mesh, 1 k-point for the optics, 22 empty bands, spin-polarised): 45 s on 4 vCPUs (Intel Xeon).", "Together these used 14 vCPU-minutes."]}}